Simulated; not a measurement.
{"formula": "KC8", "space_group": "Fddd", "property": "electron–phonon coupling and superconductivity", "method": {"name": "Harmonic phonons and their coupling to the electrons by linear response in r²SCAN, without spin–orbit coupling, and then the isotropic Eliashberg equations, with an assumed μ* of 0.13, the conventional value (arXiv:cond-mat/9604124), which we take at the phonons' root mean square energy", "program": "dft", "known_error": "In our tests on 39 superconductors it gave 0.3 to 5.5 times the measured transition temperature, and typically 1.3 times, on 20 its λ was typically 1.5 times the value inferred from experiment, and a few metals that hardly superconduct, or don't, got transitions of up to 12 K."}, "notes": ["The mesh of phonons stands for a supercell 13 Å wide. The electrons' smearing of 0.4 eV, with which the phonons were calculated, can hide a weak charge-density wave. For the sums over the Fermi surface, the phonons and their coupling were interpolated onto a much denser mesh.", "Our own script gets the gap at 0 K, which is Δ and not 2Δ, from the isotropic transition by Mitrović's fit, the coherence length from that gap, and the penetration depth from λ and the plasma energy, as means over directions for a crystal without defects."], "structure": {"origin_choice": 2, "cell": {"a": 4.952, "b": 8.578, "c": 21.233}, "sites": [["K", "8a", 0.125, 0.125, 0.125], ["C", "32h", 0.1249, 0.2917, 0.5012], ["C", "32h", 0.1248, 0.2917, 1]], "relaxed_in": "r²SCAN", "starting_structure": "a calculated one from the Materials Project"}, "values": {"electron_phonon_coupling_lambda": 0.43, "lambda_by_the_element_that_moves": {"K": 0.09, "C": 0.34}, "three_lowest_branches_share_of_lambda_percent": 14, "most_strongly_coupled_share_of_the_zone_that_gives_half_of_lambda_percent": 41, "superconducting_temperature_K": 1.5, "superconducting_temperature_at_other_mu_star_K": {"0.10": 3.4, "0.16": 0.52}, "superconducting_temperature_anisotropic_K": 2.3, "superconducting_temperature_by_mcmillans_formula_K": 2.5, "superconducting_temperature_by_allen_and_dynes_formula_K": 2.5, "superconducting_gap_meV": 0.22, "gap_spread_percent": 69, "london_penetration_depth_nm": 57, "coherence_length_nm": 410, "sommerfeld_coefficient_with_phonon_enhancement_mJ_per_K2_per_mol_of_formula_units": 6.4, "states_of_both_spins_at_fermi_level_per_eV_per_atom": 0.21, "plasma_energy_eV": 4.2, "root_mean_square_fermi_speed_1e6_m_per_s": 0.63, "coupling_weighted_logarithmic_mean_phonon_energy_meV": 66, "coupling_weighted_root_mean_square_phonon_energy_meV": 120, "lambda_times_mean_square_phonon_energy_meV2": 6600, "phonon_energy_below_which_half_of_lambda_lies_meV": 120, "highest_phonon_energy_meV": 190}, "measured": ["The measured superconducting critical temperature is 0.14 K (quoted by Murányi et al., arXiv:0706.3609, 2007).", "Measured: Sommerfeld coefficient 0.697 mJ/(K²·mol of atoms) (low-temperature specific heat).", "Measured: electron–phonon coupling constant 0.3 (by McMillan's formula, from measured Tc and Debye temperature, Coulomb pseudopotential 0.1 assumed).", "Measured: electron–phonon coupling constant 0.3 (by McMillan's formula, mu* = 0.1 assumed).", "Measured: plasma energy 5.8 eV (unscreened, graphite intercalation compound, EELS).", "Measured: superconducting temperature 0.14 K (stage-1 graphite intercalation compound)."], "ground_state": {"method": "r²SCAN", "program": "dft", "energy_above_hull_meV_per_atom": 0, "magnetic_order": "none"}, "notes_on_the_results": {"notes": ["The anisotropic transition temperature is from equations that let the gap vary over the Fermi surface, and follow the density of states away from the Fermi level. At a quarter of that temperature, the middle 90% of the states at the Fermi level have gaps of 0.24 to 0.46 meV, a spread of 69% of their mean.", "With an eighth of the points on the mesh for the Fermi surface, λ comes out within 1%, and the transition within 0.1 K. The full mesh's density of states is within 3% of the converged one. The phonons' own mesh wasn't refined. The phonons were calculated directly at none of the wavevectors that would double the primitive cell, so an instability there could be missed."]}, "run_times": {"this_property": ["r²SCAN single point (18 atoms, 48 k-points): 15 s on 4 vCPUs (Intel Xeon).", "r²SCAN single point (18 atoms, 400 k-points): 7 s on 16 vCPUs (AMD EPYC).", "r²SCAN relaxation (18 atoms, 243 k-points, 3 steps): 10 s on 16 vCPUs (Intel Xeon).", "r²SCAN DFPT electron–phonon coupling with its ground state, Boltzmann resistivity and Eliashberg equations (18 atoms, 243 k-points, 9-point q-mesh, 4,608-point fine k- and q-mesh): 2.6 h on 60 vCPUs (Intel Xeon).", "Together these used 156 vCPU-hours."]}}